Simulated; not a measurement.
{"formula": "LaTaO4", "space_group": "I4_1/a", "property": "relaxed structure and formation energy", "method": {"name": "r²SCAN", "program": "dft", "known_error": "On oxides and halides in our tests, it missed measured formation enthalpies by 0.07 eV per atom and volumes by 1% on average. Its competing phases and elements may have used any of our builds. Put on one zero, their energies agreed within 0.13 meV per atom in nine of ten, but about one magnetic run in fifty ended in another state."}, "notes": ["A learned potential took the relaxation's first steps, and DFT finished it. No distortion of lower symmetry was looked for, except any that an order of spins or orbitals brings, so the crystal may be unstable against one.", "The values with spin–orbit coupling rest on a further run, with no atom moved. All the others leave it out.", "The hull is built from a list of measured and predicted phases of these elements, in the same method. Most of those were relaxed by a learned potential and then loosely by DFT, which in a few left the potential's cell as it was.", "In our tests the cohesive energies of 22 transition metals missed by 0.4 eV per atom on average, and a compound carries its elements' errors in proportion.", "The formation energy is relative to double hcp La, bcc Ta and O₂ molecules.", "In a wide-gap oxide of Ti, V, Nb, Ta, Mo or W, the gap in r²SCAN is typically 0 to 15% below the measured edge of absorption, by our tests."], "caution": "Some of these results are doubtful; see the notes after them.", "structure": {"origin_choice": 2, "cell": {"a": 5.408, "c": 11.606}, "sites": [["La", "4a", 0, 0.25, 0.125], ["Ta", "4b", 0, 0.25, 0.625], ["O", "16f", 0.1621, 0.0079, 0.7116]], "relaxed_in": "r²SCAN", "before_relaxation": {"source": "a calculated one from the Alexandria database", "space_group": "I4_1/a", "origin_choice": 2, "cell": {"a": 5.44, "c": 11.693}, "sites": [["La", "4a", 0, 0.25, 0.125], ["Ta", "4b", 0, 0.25, 0.625], ["O", "16f", 0.1615, 0.0057, 0.7115]]}}, "values": {"formation_energy_eV_per_atom": -3.508, "energy_above_hull_meV_per_atom": 13, "cohesive_energy_eV_per_atom": 7.38, "band_gap_eV": 5.21, "gap_is_direct": false, "least_direct_gap_eV": 5.34, "density_g_per_cm3": 7.51, "volume_Å3_per_atom": 14.15, "magnetic_order": "none", "formation_energy_with_spin_orbit_eV_per_atom": -3.506, "band_gap_with_spin_orbit_eV": 5.17, "least_direct_gap_with_spin_orbit_eV": 5.29, "dimensions_of_bonding": 3, "is_polar": false, "nearest_neighbours_Å": {"Ta–O": 1.87, "La–O": 2.51}, "neighbours": {"La": "8 O at 2.51 Å [LaO₈ triangular dodecahedron]", "Ta": "4 O at 1.87 Å [TaO₄ tetrahedron, angles 107 to 115°]", "O": "1 Ta at 1.87 Å and 2 La at 2.51 Å"}, "shortest_distances_of_other_pairs_Å": {"La–Ta": 3.82, "La–La": 3.97, "Ta–Ta": 3.97}, "lowest_mixture_of_other_formulas": [{"formula": "LaTa3O9", "space_group": "P2_1/m", "share_of_atoms": 0.542, "formation_energy_eV_per_atom": -3.315, "structure_is_by_analogy": true}, {"formula": "La3TaO7", "space_group": "Cmcm", "share_of_atoms": 0.458, "formation_energy_eV_per_atom": -3.646, "structure_is_from": "the Materials Project"}], "energy_above_that_mixture_meV_per_atom": -41}, "measured": ["Measured on LaTaO4 (Cmc21): volume 13.63 Å³/atom (diffraction).", "Measured on LaTaO4 (Cmc21): volume 13.70 Å³/atom (diffraction).", "Measured on LaTaO4 (Cmc21): volume 13.72 Å³/atom (diffraction)."], "notes_on_the_results": {"notes": ["In a separate calculation of its elastic constants at 0 K, a strain lowered the structure's energy, so it came out mechanically unstable. These values are for it undistorted.", "Through its 8 O, La shares edges with 4 La, and corners with 8 Ta. Through its 4 O, Ta shares corners with 8 La.", "The crystal lies 13 meV per atom above another structure of this formula, a measured one (COD 1528966) in space group P2_1/c. That structure has a formation energy of −3.521 eV per atom and 13.7 Å³ per atom, and is listed with 24 atoms in its primitive cell. On its own mesh of k-points, that structure's gap is 4.1 eV in r²SCAN.", "No moments survive from a start with parallel spins.", "The band gap is indirect, from a point near k = (0.02, 0.33, 1) to a point near k = (0.41, 0.49, 0). The least direct gap lies at a point near k = (0.29, 0.48, 0). Here k is in the reciprocal axes of the conventional cell."]}, "run_times": {"relaxation_and_ground_state": ["The learned potential PET-MAD, first guess at the structure, which DFT may not use (12 atoms): 11 s on 4 vCPUs (Intel Xeon).", "r²SCAN single point (12 atoms, 75 k-points, spin-polarised): 11 s on 4 vCPUs (AMD EPYC).", "r²SCAN relaxation (12 atoms, 75 k-points, 6 steps): 13 s on 4 vCPUs (AMD EPYC).", "r²SCAN single point, 2 runs (12 atoms): 6 s (32 k-points) and 11 s (245 k-points) on 4 vCPUs (AMD EPYC).", "r²SCAN single point with band energies, 3 runs (12 atoms, 75 k-points): from 8 s (bands at 15 k-points) to 16 s (bands at 82 k-points) on 4 vCPUs (AMD EPYC), summing to 35 s.", "r²SCAN+SOC single point with band energies (12 atoms, 32 k-points, bands at 12 k-points): 5 s on 16 vCPUs (AMD EPYC).", "Together these used 7.1 vCPU-minutes."]}}